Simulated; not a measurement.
{"formula": "Rb2AgAsCl6", "space_group": "Fm-3m", "property": "effective masses", "method": {"name": "r²SCAN+rVV10 without spin–orbit coupling or phonons, as the bare bands' conductivity masses, averaged over each edge's carriers at 300 K", "program": "The DFT code and BoltzTraP2 26.3.1", "known_error": "In our tests against HSE06 with spin–orbit coupling, r²SCAN's mean masses were 8% off for the electrons of 12 semiconductors and 13% off for the holes of nine, which were mostly too light."}, "notes": ["The distance to the next band is the least at one k-point, among the states within 0.1 eV of the edge.", "The remaining notes are on the crystal's structure and ground state.", "r²SCAN+rVV10 puts Cu's and Ag's filled d levels too high, so such a compound's gap is typically 1 to 2 eV too narrow, and can close."], "values": {"electron_mass_mₑ": 0.36, "electron_density_of_states_mass_mₑ": 0.89, "effective_density_of_conduction_states_at_300_K_per_cm3": 2.1e+19, "conduction_bottom_at": "L", "distance_to_the_next_conduction_band_eV": 2.11, "hole_mass_mₑ": 0.39, "hole_density_of_states_mass_mₑ": 1.0, "effective_density_of_valence_states_at_300_K_per_cm3": 2.7e+19, "valence_top_at": "X", "distance_to_the_next_valence_band_eV": 0.99}, "structure": {"cell": {"a": 10.244}, "sites": [["Rb", "8c", 0.25, 0.25, 0.25], ["Ag", "4a", 0, 0, 0], ["As", "4b", 0.5, 0.5, 0.5], ["Cl", "24e", 0.2572, 0, 0]], "relaxed_in": "r²SCAN+rVV10", "starting_structure": "a calculated one from the Open Quantum Materials Database"}, "ground_state": {"method": "r²SCAN+rVV10", "program": "dft", "energy_above_hull_meV_per_atom": 8, "magnetic_order": "none"}, "run_times": {"this_property": ["r²SCAN+rVV10 single point with band energies (10 atoms, 4×4×4 k-mesh, bands at 16 k-points): 8 s on 4 vCPUs (AMD EPYC).", "r²SCAN+rVV10 single point with band energies, 5 runs (10 atoms, 4×4×4 k-mesh): from 4 s (bands at 154 k-points) to 20 s (bands at 320 k-points) on 16 vCPUs, summing to 42 s.", "BoltzTraP2, band interpolation and Boltzmann transport (10 atoms, 2 bands, 425 irreducible k-points): 10 s on 4 vCPUs (AMD EPYC).", "Together these used 12 vCPU-minutes."]}}